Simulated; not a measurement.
{"formula": "Nb3Au", "space_group": "Pm-3n", "property": "vacancy", "of": {"defect": "Au vacancy", "charge": 0}, "method": {"name": "r²SCAN supercell, relaxed in a fixed cell", "program": "dft", "known_error": "In 25 pure metals the vacancy's energy was 0.3 eV from the measured one on average and up to 1.1 eV off; no alloy or metallic compound was checked, and of magnetic compounds only two oxides, whose O vacancies were 0.3 and 0.9 eV too high."}, "notes": ["The values leave out spin–orbit coupling."], "caution": "The crystal's structure or ground state is in some doubt; see the notes after the results.", "values": {"formation_energy_with_its_atom_put_in_its_element_eV": null, "element_as": null, "change_of_net_moment_muB": null}, "structure": {"cell": {"a": 5.218}, "sites": [["Nb", "6c", 0.25, 0, 0.5], ["Au", "2a", 0, 0, 0]], "relaxed_in": "r²SCAN", "starting_structure": "a measured one from the Crystallography Open Database"}, "ground_state": {"method": "r²SCAN", "program": "dft", "energy_above_hull_meV_per_atom": 5, "magnetic_order": "ferromagnetic", "kind_of_order_is_decided_in_this_method": false}, "notes_on_the_results": {"notes": ["Its energy isn't settled. The crystal itself has a lower form, into which the defect lets it relax. With the atom put back, the supercell of 64 atoms relaxes to 4 meV per atom under the crystal, or 0.28 eV in all. There Au has moved furthest, by 0.12 Å, and to within 0.1 Å the space group is Pbcm. In a metal, so small a gain may come from the sampling of k-points. In a supercell of 64 atoms that repeats every 10.4 Å, the calculation gave 2.64 eV for the vacancy, against fcc Au (space group Fm-3m). The vacancy is set against the supercell relaxed without it, which lies 0.28 eV under the undistorted crystal. A lone vacancy's energy in this crystal may be very different, so nothing here counts as a value. A learned potential (PET-OMat) gave DFT its first guess.", "The remaining notes are on the crystal's structure and ground state.", "The magnetic order is undecided, since the lowest states are too close to rank with confidence. DFT often gives a metal weak moments that the real one lacks, so this one's may not be real."]}, "run_times": {"this_property": ["The learned potential PET-OMat, relaxations of a supercell with a vacancy (63 atoms, 1 defect position): 22 s on 16 vCPUs (Intel Xeon).", "r²SCAN relaxation in a fixed cell, 6 runs (3×3×3 k-mesh, spin-polarised): from 70 s (63 atoms, 5 steps) to 8.8 min (63 atoms, 10 steps) on 16 vCPUs (AMD EPYC), summing to 31 min.", "r²SCAN single point, 4 runs (8 atoms, spin-polarised): from 11 s (6×6×6 k-mesh) to 40 s (1,024 k-points) on 4 vCPUs (AMD EPYC), summing to 89 s.", "r²SCAN single point, 3 runs: from 16 s (63 atoms, 3×3×3 k-mesh) to 3.2 min (63 atoms, 128 k-points) on 16 vCPUs (AMD EPYC), summing to 6.3 min.", "Together these used 10 vCPU-hours.", "Its runs, timed or not, include those on the perfect crystal, but not any shared ones behind its element's energy."]}}